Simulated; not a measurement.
{"formula": "In6TeO12", "space_group": "R-3", "property": "lattice thermal conductivity", "of": {"temperature_K": 600}, "method": {"name": "the phonons' Boltzmann equation with three-phonon, four-phonon and isotope scattering, and wave-like tunnelling between branches, on forces from r²SCAN", "program": "The DFT code, phono3py 4.13 and FourPhonon 1.3, with our own scripts for the force constants", "known_error": "In our test of r²SCAN near 300 K on 7 crystals with such strongly damped phonons, it was typically a factor of 1.4 from the measured value, and mostly too low."}, "notes": ["The crystal is taken as perfectly ordered, and any mixing of its elements on one kind of site, as in a solid solution, would usually lower the conductivity, and greatly if their masses differ widely.", "The conductivity is a mean over directions, for the perfect lattice as it is at 0 K, whether or not that survives to this temperature.", "The force constants were fitted to the forces in 74 randomly displaced supercells, with Born charges found by perturbation theory with r²SCAN.", "The strongest bonds set the cubic forces' share, which says little of a loosely held atom.", "The carriers' medians are weighted by the heat that each mode carries, and that of the free path needn't be the product of the other two. These medians follow whichever modes still carry the heat, so more scattering can raise them.", "Branches are counted from the lowest at each wavevector.", "The phonons' mesh has 375 wavevectors, and a listed mode's share of the heat is that of all its equivalent wavevectors together. The modes nearest Γ also stand for the longer waves that the mesh misses, so their shares, and those of the lowest frequencies, depend on the mesh. The four-phonon rates are sampled at random, so the lifetime and share of a mode that is scattered mostly that way can be far off.", "Tunnelling between branches is in the conductivity, and is left out of the shares of the heat and of the medians.", "The grains' walls are taken to scatter every phonon. The values by axis within one grain have the bulk crystal's tunnelling.", "An element's sites are numbered in the order in which the structure lists them.", "Wavevectors q are in the reciprocal axes of the conventional cell.", "The values leave out spin–orbit coupling.", "The remaining notes are on the crystal's structure and ground state.", "The gap of an oxide of Zn, Cd, In or tetravalent Sn in r²SCAN is often half the real one."], "caution": "Some of these results are doubtful; see the notes after them.", "values": {"conductivity_W_per_m_K": 2.5, "conductivity_by_axis_W_per_m_K": {"a": 2.2, "b": 2.2, "c": 3.0}, "isotopically_pure_conductivity_W_per_m_K": 2.5, "conductivity_in_100_nm_grains_W_per_m_K": 2.0, "conductivity_by_axis_within_one_100_nm_grain_W_per_m_K": {"a": 1.8, "b": 1.8, "c": 2.4}, "frequency_below_which_heat_is_carried_in_100_nm_grains_cm-1": {"50%": 63, "90%": 301}, "percent_of_heat_by_the_lowest_three_branches_in_100_nm_grains": 70, "lattice_thermal_diffusivity_mm2_per_s": 0.79, "isochoric_heat_capacity_MJ_per_m3_K": 3.13, "heat_carriers": {"median_free_path_nm": 24, "median_speed_km_per_s": 3.0, "median_lifetime_ps": 5.4, "percent_of_heat_capacity_that_carries_half_the_heat": 0.35}, "frequency_below_which_heat_is_carried_cm-1": {"50%": 51, "90%": 186}, "percent_of_heat_by_frequency_cm-1": {"0 to 50": 48, "50 to 100": 31, "100 to 150": 8, "150 to 200": 4, "200 to 250": 1, "250 to 300": 1, "300 to 350": 1, "350 to 400": 1, "400 to 450": 2, "over 450": 4}, "percent_of_heat_by_branch": {"1": 22, "2": 41, "3": 15, "4": 1, "5": 1, "6": 1, "7 to 57": 19}, "modes_that_carry_the_most_heat": [{"branch": 2, "at": "q = (1/5, 0, 0)", "equivalent_wavevectors": 6, "frequency_cm-1": 28, "speed_km_per_s": 3.5, "lifetime_ps": 37, "percent_of_heat": 13.3}, {"branch": 2, "at": "q = (1/5, 0, 1/5)", "equivalent_wavevectors": 6, "frequency_cm-1": 37, "speed_km_per_s": 3.4, "lifetime_ps": 18, "percent_of_heat": 5.0}, {"branch": 3, "at": "q = (0, 1/5, 1/5)", "equivalent_wavevectors": 6, "frequency_cm-1": 68, "speed_km_per_s": 5.8, "lifetime_ps": 5.4, "percent_of_heat": 4.4}, {"branch": 2, "at": "q = (0, 0, 1/5)", "equivalent_wavevectors": 2, "frequency_cm-1": 25, "speed_km_per_s": 3.3, "lifetime_ps": 37, "percent_of_heat": 3.8}, {"branch": 1, "at": "q = (0, 0, 1/5)", "equivalent_wavevectors": 2, "frequency_cm-1": 25, "speed_km_per_s": 3.3, "lifetime_ps": 37, "percent_of_heat": 3.8}, {"branch": 1, "at": "q = (1/5, 0, 0)", "equivalent_wavevectors": 6, "frequency_cm-1": 22, "speed_km_per_s": 2.9, "lifetime_ps": 14, "percent_of_heat": 3.4}, {"branch": 3, "at": "q = (1/5, 0, 1/5)", "equivalent_wavevectors": 6, "frequency_cm-1": 63, "speed_km_per_s": 5.2, "lifetime_ps": 4.8, "percent_of_heat": 3.2}, {"branch": 3, "at": "q = (0, 0, 1/5)", "equivalent_wavevectors": 2, "frequency_cm-1": 45, "speed_km_per_s": 6.0, "lifetime_ps": 7.3, "percent_of_heat": 2.5}], "heat_capacity_weighted_anharmonic_linewidth_percent_of_frequency": 5.4, "cubic_forces_at_classical_thermal_displacements_percent_of_harmonic": 20, "four_phonon_percent_of_heat_carrying_phonons_scattering": 24, "tunnelling_percent_of_conductivity": 28}, "structure": {"cell": {"a": 9.479, "c": 9.016}, "sites": [["In", "18f", 0.0361, 0.2507, 0.6447], ["Te", "3a", 0, 0, 0], ["O", "18f", 0.0221, 0.2207, 0.3962], ["O", "18f", 0.0272, 0.1839, 0.8842]], "relaxed_in": "r²SCAN", "starting_structure": "a calculated one from the Materials Project"}, "ground_state": {"method": "r²SCAN", "program": "dft", "energy_above_hull_meV_per_atom": 4, "magnetic_order": "none"}, "notes_on_the_results": {"notes": ["The conductivity would be 32% higher without four-phonon scattering, and unchanged in the relaxation-time approximation.", "Our own correction for the longest sound waves, which phono3py's mesh samples poorly, gives 14% of the conductivity.", "Tunnelling isn't calculated again for the mean values without four-phonon scattering, with one isotope of each element and in grains, but is held at 0.71 W/(m K).", "By the fitted force constants, the lowest optical mode at Γ is 96 cm⁻¹, with 92% of its kinetic energy on In; and the lowest mode of the waves that double the cell, at q = (0, 1/2, 1), is 56 cm⁻¹, moving the atoms mostly perpendicular to c, with 79% of its kinetic energy on In and 21% on O (13% on O2).", "At 600 K its phonons are strongly damped. Heat then also shifts their frequencies, which is left out, and can change the value by a third or more.", "A separate calculation of its harmonic spectrum, by frozen waves, found no imaginary mode at its own wavevectors."]}, "run_times": {"this_property": ["Drawing of randomly displaced supercells: 2 s on 4 vCPUs (Intel Xeon).", "r²SCAN single point, 78 runs: from 11 s (57 atoms, 2×2×2 k-mesh) to 42 s (95 atoms, 16 k-points) on 16 vCPUs (AMD EPYC), summing to 24 min.", "r²SCAN DFPT permittivity and Born charges with their ground state (19 atoms, 81 k-points, further k-points of its own for the field's response): 46 s on 16 vCPUs (AMD EPYC).", "phono3py and FourPhonon, phonon Boltzmann transport with three-phonon scattering and randomly sampled four-phonon processes, after a fit of force constants to given forces (19 atoms, 375 three-phonon q-points): 4.5 min on 16 vCPUs (AMD EPYC).", "Together these used 7.9 vCPU-hours."]}}